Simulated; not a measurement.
{"formula": "V3Sb2", "space_group": "C2/m", "property": "phonon-limited electrical resistivity", "method": {"name": "An attempt at harmonic phonons and their coupling to the electrons by linear response in r²SCAN, without spin–orbit coupling, and then at the Boltzmann equation, whose result our own script scales to the converged plasma energy", "program": "dft", "known_error": "In our tests it gave 0.35 to 1.6 times the measured resistivities of 37 compounds, and typically 0.85 times."}, "notes": ["The DFT code relaxed the crystal again in r²SCAN, where its volume is 5.8% smaller, its cell's proportions change by 5% and its atoms move by up to 0.17 Å. Linear response gave its harmonic phonons and their coupling to the electrons, on a mesh that stands for a supercell 11 Å wide. The electrons' smearing of 0.4 eV, with which the phonons were calculated, can hide a weak charge-density wave. For the sums over the Fermi surface, the phonons and their coupling were interpolated onto a much denser mesh.", "Spin fluctuations are left out, and if they are strong here they would add to the resistivity.", "The remaining notes are on the crystal's structure and ground state.", "A non-collinear magnetic order, of which none was calculated, may be lower.", "r²SCAN can give a metal moments that are too large, or that the real one lacks, and can choose the wrong order.", "r²SCAN's large moments on V made several metals' volumes over 5% too large in our tests."], "caution": "Some of these results are doubtful; see the notes after them.", "values": {"resistivity_300K_microohm_cm": null}, "structure": {"cell": {"a": 9.501, "b": 5.849, "c": 7.317, "beta": 112.95}, "sites": [["V", "4i", 0.0916, 0, 0.3485], ["V", "8j", 0.1462, 0.2472, 0.6767], ["Sb", "4i", 0.1646, 0, 0.0071], ["Sb", "4i", 0.3928, 0, 0.6665]], "relaxed_in": "r²SCAN", "starting_structure": "a calculated one from the Materials Project"}, "ground_state": {"method": "r²SCAN", "program": "dft", "energy_above_hull_meV_per_atom": 36, "magnetic_order": "ferrimagnetic"}, "notes_on_the_results": {"notes": ["No value is given. The ground state has moments, which a run in PBEsol didn't keep, and this calculation is of the crystal without them.", "The run's numbers follow all the same. They may be far off.", "By the Boltzmann equation, phonons give a perfect crystal 134 μΩ cm at 300 K, as the inverse of its mean conductivity. Its principal values are 123 at 37° to c, 138 at 16° to a and 142 along b.", "Carriers, in r²SCAN: a plasma energy of 2.46 eV, 0.78 states per eV per atom at the Fermi level, and a root mean square speed of 0.23 × 10⁶ m/s. The plasma energy is a root mean square over directions. Its principal values are 2.35 along b, 2.46 at 6° to a and 2.58 at 27° to c. The density of states is averaged over much less than 0.1 eV, and a mean over that range differs from it.", "Scattering: λ = 0.73, and λ_tr = 0.73 with each collision counted by how much it turns the current. Half of λ_tr comes from phonons under 22.9 meV. The lifetime, by Drude's formula, is 6.02 fs.", "In μΩ cm, the resistivity is 1207 λ_tr over the square of the plasma energy in eV, times 0.93 for how fully 300 K excites the phonons, and times 0.99 for the rest: the current favours the states that scatter least, and the bands change within kT of the Fermi level. With only the temperature and the phonons' excitation changed, as in Ziman's formula, it rises by 0.377% per K at 300 K, and falls to 16.9 μΩ cm at 77 K, where that formula errs high. Half of the resistivity at 77 K comes from phonons under 15.8 meV.", "The mean free path, weighted by the current, is 1.66 nm. That is so short that a real crystal's resistivity would begin to saturate, below this value. A square wire 8 nm wide along the best of three directions at right angles would have 145 μΩ cm, if its walls scatter every electron diffusely. Wires in other directions may differ: in our two tests on cubic metals, they gave up to 7% more in NiAl, and about twice as much in ReO₃.", "By Drude's formula, the resistivity is scaled from the plasma energy on the Fermi surface's mesh to the converged one. The mean free path isn't scaled, and its change with the mesh isn't given. With an eighth of the points on the mesh for the Fermi surface, the resistivity comes out within 1%, and the wire's differs by under 1%. The full mesh's density of states is within 3% of the converged one. The phonons' own mesh wasn't refined. At q = (0, 0, 0.5), q = (0.5, 0.5, −0.5) and q = (1, 0, −0.5) in the reciprocal axes of the cell that is given, where a distortion would double the primitive cell, the phonons are merely interpolated, so an instability there could be missed.", "The remaining notes are on the crystal's structure and ground state.", "The crystal's relaxation began in space group R-3m with 10 atoms in the primitive cell, and didn't keep that symmetry.", "Learned potentials relaxed some other structures of this formula and put them higher, and DFT didn't calculate them, so one may still be lower."]}, "run_times": {"this_property": ["r²SCAN single point (10 atoms, 48 k-points): 6 s on 4 vCPUs (AMD EPYC).", "r²SCAN single point (10 atoms, 567 k-points): 11 s on 16 vCPUs (AMD EPYC).", "r²SCAN relaxation (10 atoms, 240 k-points, 8 steps): 19 s on 16 vCPUs (AMD EPYC).", "r²SCAN DFPT electron–phonon coupling with its ground state, Boltzmann resistivity and Eliashberg equations (10 atoms, 216 k-points, 8-point q-mesh, 4,096-point fine k- and q-mesh): 31 min on 60 vCPUs (Intel Xeon).", "Together these used 31 vCPU-hours."]}}